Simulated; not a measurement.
{"formula": "GaAl3P4", "space_group": "P-43m", "property": "a dopant's or impurity's charge states, levels and formation energy", "of": {"defect": "Sn on Ga's site"}, "series": ["Guests on Ga's site in GaAl3P4 (P-43m)", "Sn on Ga's site in different crystals"], "results": {"r²SCAN": {"method": {"name": "r²SCAN supercell at one k-point, searched from several starting structures in PBEsol, corrected for its size, and set against HSE06's band edges, with the energies of the states that are stable or nearly so from a larger supercell of 96 atoms", "program": "VASP 6.6.1 for the supercells and the alignment of the band edges, and our DFT code for the host's permittivities, gap in HSE06 and competing phases, with our own scripts for the search, the relaxations and the size correction", "known_error": "As it's run here, 16 levels of single donors were 0.12 eV from measured ones on average, or 39% of their mean depth. It gave no value for 4 more, which may be the harder ones. The tests of the method as it's run here weren't blind: the calculation, and our rules for which values count, were refined after results on those cases had been seen, though nothing was fitted to them. With earlier builds and no larger supercell, a blind test missed our pass mark on 20 donors, whose depths were 0.15 eV from measured ones on average (75% of the mean depth). Formation energies were checked only for 8 interstitial 3d metals in Si, and were 0.43 eV (16%) from measured ones on average, and mostly too low.", "formation_energies": "They are VASP's, all raised by 0.01 eV, which is our DFT code's difference from it on single points at a charge of +1, each with its own elements. That is because VASP's PAW files here are lighter."}, "values": {"host_band_gap_in_HSE06_eV": 2.31, "stable_charges": [1, 0], "transition_levels": [{"charges": "+1/0", "rests_on": "a hydrogen-like model with r²SCAN's band mass", "above_valence_band_eV": 2.16, "below_conduction_band_eV": 0.15, "kind": "shallow donor"}], "formation_energy_with_fermi_level_at_valence_band_top_eV": {"+1": -1.09, "0": 1.06, "-1": 3.77}, "formation_energy_with_fermi_level_in_mid_gap_eV": 0.06, "growth_for_these_energies": {"favours_the_defect": "most", "chemical_potentials_from_elements_at_0_K_eV": {"Sn": 0.0, "Ga": -0.94}, "in_equilibrium_with": ["solid SnP from our own calculations", "solid GaP from the Materials Project"]}}, "bader_charges": {"method": "Bader's partition of r²SCAN's density in our DFT code, on VASP's structures and spins, in units of e. They are usually much smaller than formal charges.", "by_the_cell's_charge": {"+1": {"guest": 1.08, "atom_that_it_replaces": 0.93, "nearest_neighbours": [{"element": "P", "count": 4, "mean_charge": -1.78, "in_the_perfect_crystal": -1.89}]}}}, "second_code": {"method": "Our DFT code repeated the stable states in r²SCAN as single points on VASP's structures and spins, with its own PAW files and its own energies of the elements. It then searched each for a lower electronic state, with the spin free and the atoms held. The structures, the band edges, any change in a larger supercell and any hydrogen-like estimate are taken from the first calculation, so those aren't checked.", "formation_energy_from_the_elements_in_mid_gap": {"VASP_eV": 1.0, "dft_eV": 1.01, "difference_as_percent": 0.9}, "search_by_charge": {"+1": "It found no state more than 0.05 eV lower."}}}, "HSE06": {"method": {"name": "HSE06 supercell at one k-point, with the atoms relaxed from where r²SCAN left them after a search in PBEsol, and corrected for its size, with r²SCAN's changes of energy in a larger supercell of 96 atoms", "program": "Our DFT code, after the semilocal runs in VASP 6.6.1, with our own scripts for the search, the relaxations and the size correction", "known_error": "As it's run here, 19 levels of single donors were 0.10 eV from measured ones on average, or 32% of their mean depth. It gave no value for 1 more, which may be the harder ones. The tests of the method as it's run here weren't blind: the calculation, and our rules for which values count, were refined after results on those cases had been seen, though nothing was fitted to them. With an earlier build of VASP, no larger supercell and the atoms held, a blind test missed our pass mark on 20 donors, whose depths were 0.13 eV from measured ones on average (59% of the mean depth)."}, "values": {"host_band_gap_eV": 2.31, "stable_charges": [1, 0], "transition_levels": [{"charges": "+1/0", "rests_on": "a hydrogen-like model with r²SCAN's band mass", "above_valence_band_eV": 2.16, "below_conduction_band_eV": 0.15, "kind": "shallow donor"}]}}, "DD-RSH-CAM": {"method": {"name": "DD-RSH-CAM supercell at one k-point, with the atoms relaxed from where r²SCAN left them after a search in PBEsol, and corrected for its size, with r²SCAN's changes of energy in a larger supercell of 96 atoms", "program": "Our DFT code, after the semilocal runs in VASP 6.6.1, with our own scripts for the search, the relaxations and the size correction", "known_error": "As it's run here, 20 levels of single donors were 0.15 eV from measured ones on average, or 50% of their mean depth, and mostly too deep. The tests of the method as it's run here weren't blind: the calculation, and our rules for which values count, were refined after results on those cases had been seen, though nothing was fitted to them. With an earlier build of VASP, no larger supercell and the atoms held, a blind test missed our pass mark on 17 donors, whose depths were 0.19 eV from measured ones on average (79% of the mean depth)."}, "values": {"stable_charges": null, "transition_levels": null}}}, "agreement": "The functionals r²SCAN and HSE06 agree that this defect can turn positive (a donor level), and that it is stable at a charge of +1 and 0. A level counts here however deep it is, and needn't dope the crystal. The defect has no settled list of charges in DD-RSH-CAM. The one level that can be compared is (+1/0): r²SCAN and HSE06 make it shallow by the same hydrogen-like model, and differ by under 1% of the gap. Levels that aren't settled in DD-RSH-CAM are left out of this comparison, and may differ more. These results aren't independent: the hybrids start from r²SCAN's structures and spins, or from each other's, and try no other charge, and r²SCAN takes HSE06's band edges.", "formation_energy_from_the_elements_in_mid_gap": {"about": "The guest comes from its element at 0 K, and any atom that it replaces returns to its own, so no compound limits their chemical potentials. The Fermi level is in the middle of HSE06's gap, and each method has its own lowest charge there. The elements have r²SCAN's structures and magnetic orders in each method, but for weak moments and moves worth under 0.05 eV, and any change that r²SCAN found in a larger supercell is added in each. Unless it's noted otherwise, the r²SCAN and rev-vdW-DF2 values are VASP's, shifted by our DFT code's difference from it on single points in r²SCAN. The HSE06 value comes from the same code and supercells as its levels, with no dispersion forces. The rev-vdW-DF2 value comes from single points in VASP on r²SCAN's structures and spins, at each charge within 0.5 eV of the lowest in r²SCAN. HSE06's and rev-vdW-DF2's formation energies haven't been checked against measurements.", "r²SCAN": {"program": "VASP, shifted towards our DFT code", "charge": 1, "energy_eV": 1.01}, "HSE06": {"program": "our DFT code", "charge": 1, "energy_eV": 1.01, "by_charge_with_fermi_level_at_valence_band_top_eV": {"+1": -0.14}}, "rev-vdW-DF2": {"program": "VASP, shifted towards our DFT code", "charge": 1, "energy_eV": 0.97}, "agreement": {"on_the_sign": "they agree", "spread_eV": 0.04, "spread_as_percent_of_the_mean_size": 4}}, "explaining_quantities": {"about": "These are for the first supercell, and the charges that came out stable, except those whose energy is only an estimate. Each functional relaxes from the last one's structure, and stops once it's predicted to gain under 8 meV more (16 in r²SCAN, after its first step), so distances may be a few hundredths of an Å off its own minimum, or still the last one's. One k-point can split bonds that should be equal, by as much as 6% for a soft centre in a narrow gap, and so a splitting of that size doesn't show a real distortion. A guest's move off its site may be false too. Orbitals are Kohn–Sham ones at the supercell's one k-point, which misses the band edges, and count from that functional's own valence-band top with no correction for the cell's charge, so they aren't transition levels. The nearest atoms needn't all be bonded.", "host_band_edges_on_r²SCAN's_structure_with_the_mean_potentials_aligned": {"r²SCAN": {"valence_band_top_eV": 0.0, "conduction_band_bottom_eV": 1.94}, "HSE06": {"valence_band_top_eV": -0.29, "conduction_band_bottom_eV": 2.02}}, "host_static_permittivity_in_r²SCAN_principal_values": [10.0, 10.0, 10.0], "r²SCAN": {"moments_and_shares": "within VASP's atomic spheres", "nearest_atoms_of_the_replaced_atom_Å": {"P": [2.37, 2.37, 2.37, 2.37]}, "by_charge": {"+1": {"no_atom_moved_in_this_functional": true, "nearest_atoms_Å": {"P": [2.5, 2.5, 2.5, 2.5]}, "guest_off_its_site_Å": 0.0, "largest_move_of_a_host_atom_Å": 0.13, "the_cell's_moment_μB": 0, "highest_filled_orbital": {"eV": -0.58, "percent_on_the_guest": 1}, "lowest_empty_orbital": {"eV": 2.15, "percent_on_the_guest": 24}}}}, "HSE06": {"moments_and_shares": "Hirshfeld's and Voronoi's, in our DFT code", "nearest_atoms_of_the_replaced_atom_Å": {"P": [2.37, 2.37, 2.37, 2.37]}, "by_charge": {"+1": {"no_atom_moved_in_this_functional": true, "nearest_atoms_Å": {"P": [2.5, 2.5, 2.5, 2.5]}, "guest_off_its_site_Å": 0.0, "largest_move_of_a_host_atom_Å": 0.13, "the_cell's_moment_μB": 0, "highest_filled_orbital": {"eV": -0.62, "percent_on_the_guest": 1}, "lowest_empty_orbital": {"eV": 2.56, "percent_on_the_guest": 7}}}}, "DD-RSH-CAM": {"moments_and_shares": "Hirshfeld's and Voronoi's, in our DFT code", "nearest_atoms_of_the_replaced_atom_Å": {"P": [2.38, 2.38, 2.38, 2.38]}, "by_charge": {"+1": {"is_settled": false, "nearest_atoms_Å": {"P": [2.49, 2.49, 2.49, 2.49]}, "guest_off_its_site_Å": 0.0, "largest_move_of_a_host_atom_Å": 0.11, "the_cell's_moment_μB": 0, "highest_filled_orbital": {"eV": -0.62, "percent_on_the_guest": 1}, "lowest_empty_orbital": {"eV": 2.75, "percent_on_the_guest": 6}}, "0": {"is_settled": false, "nearest_atoms_Å": {"P": [2.51, 2.51, 2.52, 2.52]}, "guest_off_its_site_Å": 0.03, "largest_move_of_a_host_atom_Å": 0.14, "the_cell's_moment_μB": 1, "moment_on_the_guest_μB": 0.07, "highest_filled_orbital": {"eV": 2.22, "percent_on_the_guest": 7}, "lowest_empty_orbital": {"eV": 2.77, "percent_on_the_guest": 6}}}}}, "structure": {"host": {"relaxed_in": "r²SCAN", "relaxed_by": "our DFT code", "cell": {"a": 5.473}, "sites": [["Ga", "1a", 0, 0, 0], ["Al", "3c", 0, 0.5, 0.5], ["P", "4e", 0.2502, 0.2502, 0.2502]], "starting_structure": "an ordered model of a disordered alloy, made by putting other elements into a structure from the Materials Project or the Crystallography Open Database and relaxing it with the learned potential PET-OMat"}, "defect_in_r²SCAN": {"supercell_vectors_Å": [[-5.473, -5.473, 5.473], [-5.473, 5.473, 5.473], [-5.473, 0.0, -10.945]], "the_16_nearest_atoms_from_the_guest_by_charge_Å": {"+1": [["P", 1.45, 1.44, 1.44], ["P", -1.45, 1.44, -1.44], ["P", 1.45, -1.44, -1.44], ["P", -1.45, -1.44, 1.45], ["Al", -0.03, -2.76, -2.77], ["Al", 2.77, -2.76, 0.03], ["Al", -2.77, -2.76, -0.03], ["Al", 0.03, -2.76, 2.77], ["Al", 2.77, 0.03, -2.76], ["Al", -2.77, 0.03, 2.77], ["Al", 0.01, 2.77, -2.77], ["Al", -0.01, 2.77, 2.77], ["Al", -2.78, -0.02, -2.77], ["Al", 2.77, 2.77, -0.01], ["Al", -2.78, 2.77, 0.02], ["Al", 2.77, -0.02, 2.77]]}}}, "notes": {"on all the methods": ["Charges from +1 to −3 were calculated, in a supercell of 48 atoms whose images lie 9.5 Å apart. There, at one mean-value k-point, away from Γ, VASP relaxed 37 defect structures with PBEsol, and then, with r²SCAN, the best at each charge that the defect held. A relaxation stops, often at its first step in the second functional, once it is predicted to gain under 4 meV more in the first or 8 meV in the second (16 after its first step), and that gain is counted. One that runs out of steps may have up to 50 meV left. The size correction (after Kumagai and Oba) uses a static permittivity of 10.0. Of the structures in PBEsol, 12 began from random distortions, at charges of +1, 0 and −1. Where PBEsol left other forms near the best there, the lowest few were relaxed in r²SCAN too. Last, five in PBEsol began from the best structure of a nearby charge. That stage found no clearly lower state that is counted.", "Every value leaves out spin–orbit coupling, which in r²SCAN narrows the host's gap by 0.02 eV (1%).", "The host was relaxed with its symmetry kept. On a coarser k-mesh that both codes took, VASP's gap with the supercell's PAW files differs from our DFT code's in HSE06 by +0.003 eV (+0.1%), and in DD-RSH-CAM by +0.009 eV (+0.4%).", "DD-RSH-CAM's share of exact exchange comes from the electronic permittivity in r²SCAN, and wasn't made self-consistent. Fitted to the screening in the random-phase approximation on r²SCAN's bands, its inverse range is 1.24 Å⁻¹.", "The search can still miss a lower structure. In 91 settled defects of a random sample, twelve further random starting structures at each charge that they held lowered the least energy at some Fermi level by over 0.1 eV in 11, in r²SCAN's first supercell. The median of those falls was 0.4 eV (17% of the gap), and the largest 1.9 eV. Counting unstable charges too, 27 of 424 states fell by over 0.1 eV. This record's values include no such further random structures.", "To scale any error here, 0.1 eV is 4.3% of this crystal's gap in HSE06. The tests and other runs of ours that the methods' notes cite mostly used earlier builds of the programs."], "on r²SCAN": ["Aligned by the mean electrostatic potential, HSE06's valence-band top lies 0.29 eV below r²SCAN's, and its conduction-band bottom 0.08 eV above r²SCAN's, whose gap is 1.94 eV with the supercell's settings. Unless it is said below, a deep level stays put while those edges move, so its depth changes by that edge's shift.", "With r²SCAN, VASP also relaxed the states that are stable or nearly so in a larger supercell, of 96 atoms whose images lie 13.4 Å apart, and corrected them likewise. That changed their energies by −0.02 eV at +1 and −0.09 eV at 0. One more state was run in that cell, but at a charge of 0 in a form that isn't r²SCAN's stable one, a carrier that was held in the first cell didn't stay localised there by our test, which can be too strict, so its energy is less sure. The results include those changes, while the structures are the first cell's. Any other charge takes the change of the nearest one that was repeated. Counting from the valence-band top, the first cell alone gave (+1/0) shallow, about 0.15 eV from the conduction-band bottom by a hydrogen-like model.", "The level (+1/0) is shallow: no deeper state of its electron was found by a search that began in PBEsol, and a hydrogen-like model with a calculated band mass of 1.1 free-electron masses binds it by roughly 0.15 eV. No negative state was found to be stable in the gap (though the crossing (+1/−1) lies only 0.12 eV inside the conduction band).", "At a charge of +1, it has 4 P at 2.50 Å, where Ga had 4 P at 2.37 Å.", "At a charge of −1 it or the atoms near it can rearrange, but the best such structure that was found misses being stable by 0.40 eV where it comes nearest: it has 4 P at 2.55 to 2.94 Å, where Ga had 4 P at 2.37 Å, and lies 0.7 Å off the site.", "These energies put the crystal 3 meV per atom above its competing phases of other formulas, which is within the functional's error, so it is taken as level with them, which narrows the chemical potentials' range or fixes them.", "With the Fermi level at the valence-band top, the formation energy is 6.69 eV at a charge of −2 and 9.91 eV at −3. By these runs those charges are never stable, and in a larger cell the defect may not keep them.", "With the Fermi level less than 1.09 eV above the valence-band top its energy is below zero, so it would form until it had pushed the Fermi level back.", "The chemical potentials rest on energies at 0 K in r²SCAN, by our DFT code, of the elements, the host and any competing phases, each relaxed within its symmetry and searched for lower magnetic states in small cells. Those phases were picked from lists of known and predicted crystals by earlier calculations and learned potentials' estimates, so one may have been missed. Unmeasured cells that seem to be only the host with a little of the guest weren't counted.", "The formation energy depends only on the difference between the two chemical potentials, and other pairs may give the same.", "Only the nearest neighbours are listed, so longer bonds may be left out."], "on HSE06": ["Our DFT code then relaxed the perfect cell and six of the defect's structures in HSE06, on the same lattice. The perfect cell's atoms hardly moved. The valence-band top and the gap of 2.31 eV are HSE06's by our DFT code for the crystal's own cell, whose atoms were relaxed likewise, but on a k-mesh and with its symmetry kept. That hardly changed the gap.", "At each structure's end our DFT code searched for a lower electronic state, with the net spin free. The atoms were held in that search, so it can miss a state that is lower only once they have moved. For the states that count it found none more than 0.03 eV lower.", "With r²SCAN, VASP also relaxed the states that are stable or nearly so in a larger supercell, of 96 atoms whose images lie 13.4 Å apart, and corrected them likewise. That changed their energies by −0.02 eV at +1 and −0.09 eV at 0. One more state was run in that cell, but at a charge of 0 in a form that isn't r²SCAN's stable one, a carrier that was held in the first cell didn't stay localised there by our test, which can be too strict, so its energy is less sure. HSE06 wasn't run in that cell, and its energies at those charges are given the same changes. Any other charge takes the change of the nearest one that was repeated.", "As the Fermi level rises through the gap, the defect's charge goes from +1 to 0. (+1/0) is shallow: no deeper state of its electron was found, and a hydrogen-like model with a calculated band mass of 1.1 free-electron masses binds it by roughly 0.15 eV. No negative state was found to be stable in the gap (though the crossing (+1/−1) lies only 0.12 eV inside the conduction band).", "Counting from the valence-band top, the study from r²SCAN's energies, in the same gap, has (+1/0) shallow, about 0.15 eV from the conduction-band bottom by a hydrogen-like model.", "At a charge of +1, it has 4 P at 2.50 Å, where Ga had 4 P at 2.37 Å.", "At a charge of −1 it can rearrange, but the best such structure that was found misses being stable by 0.39 eV where it comes nearest: it has 4 P at 2.55 to 2.92 Å, where Ga had 4 P at 2.37 Å, and lies 0.8 Å off the site.", "The defect's own relaxation in HSE06 gained 0.00 eV at +1, 0.00 eV at 0, 0.01 eV at −1, 0.01 eV at −2 and 0.01 eV at −3.", "A shallow level's depth isn't the hybrid's own, since the model takes the mass and permittivity that the study in r²SCAN used.", "Only the nearest neighbours are listed, so longer bonds may be left out."], "on DD-RSH-CAM": ["Our DFT code then relaxed the perfect cell and six of the defect's structures in DD-RSH-CAM, on the same lattice. The perfect cell's atoms moved by up to 0.01 Å, which gained 0.01 eV, and the defect's structures were given the same moves beforehand. The valence-band top and the gap of 2.46 eV are DD-RSH-CAM's by our DFT code for the crystal's own cell, whose atoms were relaxed likewise, but on a k-mesh and with its symmetry kept. That widened the gap by 0.01 eV. DD-RSH-CAM's share of exact exchange falls from 100% at short range to 13% at long range, which is the inverse of the crystal's electronic permittivity, and is half way between at 0.4 Å.", "At each structure's end our DFT code searched for a lower electronic state, with the net spin free. The atoms were held in that search, so it can miss a state that is lower only once they have moved. For the states that count it found none more than 0.03 eV lower.", "With r²SCAN, VASP also relaxed the states that are stable or nearly so in a larger supercell, of 96 atoms whose images lie 13.4 Å apart, and corrected them likewise. That changed their energies by −0.02 eV at +1 and −0.09 eV at 0. One more state was run in that cell, but at a charge of 0 in a form that isn't r²SCAN's stable one, a carrier that was held in the first cell didn't stay localised there by our test, which can be too strict, so its energy is less sure. DD-RSH-CAM wasn't run in that cell, and its energies at those charges are given the same changes. Any other charge takes the change of the nearest one that was repeated.", "Its levels in DD-RSH-CAM aren't settled, since at a charge of 0 a carrier has a wide orbital, which in so small a cell gains up to 0.2 eV too much by exchange with itself.", "Counting from the valence-band top, the study from r²SCAN's energies, in HSE06's gap of 2.3 eV, has (+1/0) shallow, about 0.15 eV from the conduction-band bottom by a hydrogen-like model.", "These further numbers aren't settled. By DD-RSH-CAM's own states, at +1, 0, −1, −2 and −3, (+1/0) lies 0.18 eV below the conduction-band bottom. The energy of so spread an electron depends on the cell. At its one k-point, the perfect crystal's lowest empty level lies 0.46 eV above the conduction-band bottom, and the electron gains up to 0.24 eV by exchange with itself."]}, "run_times": ["HSE06 single point, with a search for lower states, in our DFT code (48 atoms): 61 s on 8 vCPUs (AMD EPYC).", "HSE06 relaxation, with a search for lower states, in our DFT code, 7 runs (48 atoms): 26 to 271 s each on 8 vCPUs (AMD EPYC, Intel Xeon).", "HSE06 band edges of the host in our DFT code (8 atoms): 6 s on 16 vCPUs (AMD EPYC).", "HSE06 relaxation of the host's own cell in our DFT code (8 atoms): 13 s on 8 vCPUs (AMD EPYC).", "HSE06 band edges of the host in our DFT code (8 atoms): 11 s on 8 vCPUs (AMD EPYC).", "DD-RSH-CAM single point, with a search for lower states, in our DFT code (48 atoms): 70 s on 8 vCPUs (AMD EPYC).", "DD-RSH-CAM relaxation, with a search for lower states, in our DFT code, 7 runs (48 atoms): 40 to 460 s each on 8 vCPUs (AMD EPYC, Intel Xeon).", "DD-RSH-CAM band edges of the host in our DFT code (8 atoms): 5 s on 16 vCPUs (AMD EPYC).", "DD-RSH-CAM relaxation of the host's own cell in our DFT code (8 atoms): 17 s on 8 vCPUs (AMD EPYC).", "DD-RSH-CAM band edges of the host in our DFT code (8 atoms): 25 s on 8 vCPUs (Intel Xeon).", "HSE06 single point of a reference in our DFT code, 2 runs (2 to 4 atoms): 12 to 23 s each on 8 vCPUs (AMD EPYC).", "r²SCAN single point, with a search for lower states, in our DFT code, 2 runs (48 atoms): 26 to 44 s each on 8 vCPUs (AMD EPYC, Intel Xeon).", "r²SCAN single point of a reference in our DFT code, 2 runs (2 to 4 atoms): 5 to 6 s each on 8 vCPUs (AMD EPYC)."]}